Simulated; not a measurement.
{"formula": "SrZrO3", "space_group": "P4mm", "property": "large polarons", "method": {"name": "r²SCAN, by Fröhlich's model and Feynman's solution of it, from the band masses, the Born charges and the vibrations at Γ", "program": "dft", "known_error": "In our tests on six simple semiconductors and halides, the electrons' coupling lay within 20% of the value that follows from measurements in five (listed by Devreese, arXiv:cond-mat/0004497) and was half of it in CuCl (whose measured phonon we took from memory), and holes, edges of d or f bands and compounds of Pb, Bi or Po weren't tested."}, "notes": ["Masses are in electron masses, at the polar phonons' energy from each band edge, and α is the Fröhlich coupling. The model leaves out short-range forces, which can trap a carrier whatever its α.", "The remaining notes are on the crystal's structure and ground state.", "The gap in r²SCAN is typically 20 to 30% too narrow, by our tests."], "structure": {"cell": {"a": 4.138, "c": 4.184}, "sites": [["Sr", "1a", 0, 0, 0], ["Zr", "1b", 0.5, 0.5, 0.4603], ["O", "1b", 0.5, 0.5, 0.9435], ["O", "2c", 0.5, 0, 0.4211]], "relaxed_in": "r²SCAN", "starting_structure": "a calculated one from the Materials Project"}, "values": {"electron_frohlich_coupling": 2.98, "electron_polaron_binding_meV": 192, "electron_polaron_mass_m_e": 1.3, "hole_frohlich_coupling": 4.95, "hole_polaron_binding_meV": 328, "hole_polaron_mass_m_e": null, "mean_longitudinal_polar_phonon_meV": 62}, "ground_state": {"method": "r²SCAN", "program": "dft", "energy_above_hull_meV_per_atom": 49, "magnetic_order": "none"}, "notes_on_the_results": {"notes": ["ε∞ is 4.16 and ε₀ is 104, and 1/ε∞ − 1/ε₀, as a mean over directions, is 0.230. The longitudinal polar modes that screen most lie between 18 and 94 meV. One mean stands for them only roughly.", "Electrons, at Γ: the conductivity mass is 0.62, and α uses ⟨√m⟩² = 0.70. Summed over the polar modes, α is 2.98, and with a mean phonon of 62 meV the length √(ħ/2mω) is 9.4 Å. The polaron is bound by 192 meV, and its mass is 1.3. With the band's anisotropy, the coupling is taken to add to the polaron's mass as α = 3.46 would in a round band. By direction and band, the masses run from about 0.45 to 2.4 or more, so one mass stands for them only roughly.", "Holes, at A: the conductivity mass is 1.8, and α uses ⟨√m⟩² = 1.9, over 2 bands. Summed over the polar modes, α is 4.95, and with a mean phonon of 62 meV the length √(ħ/2mω) is 5.7 Å. The polaron is bound by 328 meV, and its mass is 12. With the band's anisotropy, the coupling is taken to add to the polaron's mass as α = 6.00 would in a round band. The bands' mixing, which is left out, would make the polaron heavier. By direction and band, the masses run from about 0.93 to 8.8 or more, so one mass stands for them only roughly. The polaron's mass counts as no value, since at so strong a coupling it rises steeply with any error in α, and the carrier may trap itself. At 0.76 Å⁻¹ from this edge the band is still within 0.03 eV of it, where even the heaviest fitted mass would put it 0.25 eV away. So the band is flatter along that way than the model takes it to be, or has another valley there, and these carriers' values are rough.", "The remaining notes are on the crystal's structure and ground state.", "The crystal lies 49 meV per atom above another structure of this formula, a measured one (COD 1528398) in space group Pnma."]}, "run_times": {"this_property": ["r²SCAN DFPT Γ-point phonons, permittivity and Born charges with their ground state (5 atoms, 128 k-points, further k-points of its own for the field's response): 13 s on 4 vCPUs (AMD EPYC).", "r²SCAN single point with band energies, 2 runs (5 atoms, 128 k-points, bands at 49 k-points): 4 s each on 4 vCPUs (AMD EPYC).", "Together these used 84 vCPU-seconds."]}}